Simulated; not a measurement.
{"formula": "RuSbTe", "space_group": "Pmn2_1", "property": "Bader charges", "method": {"name": "r²SCAN, with Bader's analysis of the density", "program": "our DFT code", "known_error": "In our tests on over 100 crystals, our DFT code's and VASP's mean charges of an element differed by 0.01 e in the median, and by about 0.3 e at most, in perchlorates, where our DFT code's match a calculation with all the electrons."}, "notes": ["A Bader charge is not an oxidation state: in a salt it's usually smaller, and in an alloy it also counts how the atoms share the space.", "Our own script averages the atoms' charges, and gives any maximum of the density on a bond between two like atoms of a non-metal or metalloid to those atoms.", "Electrons between the atoms, as in an electride, count as an atom's unless the density has a maximum there.", "The values leave out spin–orbit coupling."], "caution": "The crystal's structure or ground state is in some doubt; see the notes after the results.", "structure": {"cell": {"a": 3.676, "b": 5.626, "c": 6.557}, "sites": [["Ru", "2a", 0, 0.2448, 0], ["Sb", "2a", 0, 0.4564, 0.3541], ["Te", "2a", 0, 0.0531, 0.6325]], "relaxed_in": "r²SCAN", "starting_structure": "a calculated one from the Open Quantum Materials Database"}, "values": {"mean_charges_e": {"Ru": -0.28, "Sb": 0.31, "Te": -0.04}, "mean_basin_volumes_Å3": {"Ru": 18.3, "Sb": 23.8, "Te": 25.7}}, "ground_state": {"method": "r²SCAN", "program": "our DFT code", "energy_above_hull_meV_per_atom": 94, "magnetic_order": "none"}, "notes_on_the_results": {"notes": ["The remaining notes are on the crystal's structure and ground state.", "The crystal lies 94 meV per atom above another structure of this formula, one from our own calculations in space group P2_1/c.", "Another structure of this formula, one from the Materials Project in space group P2_1/c, lies 76 meV per atom below the crystal."]}, "run_times": {"this_property": ["Our DFT code, r²SCAN single point with Bader charges (6 atoms, 660 k-points): 67 s on 4 vCPUs (Intel Xeon)."]}}